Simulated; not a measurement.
{"title": "HI turning OH into H₂O, on hydroxylated monoclinic HfO₂(001), with 7.6 bridging OH per nm²", "sort": "an anion's removal by an acid", "process": "chemical etching, by neutral molecules or atoms in a vacuum, with no ions, light or solvent", "equation": "*Hf + *OH + HI(g) → *Hf–I + H₂O(g)", "notation": "A star marks an atom that is bound to the rest of the solid, a dot a dangling bond, and (g) one molecule or atom in the gas.", "surface": "hydroxylated monoclinic HfO₂(001), with 7.6 bridging OH per nm².", "molecules": ["HI, hydrogen iodide"], "series": [{"series": "A molecule parts over two of the surface's atoms (the proton's relay: none; the surface: hydroxylated monoclinic HfO₂(001), with 7.6 bridging OH per nm²; the atoms to which its halves are drawn: Hf and OH)", "what_changes": "the etchant", "here": "HI"}, {"series": "A molecule parts over two of the surface's atoms (the etchant: HI; the proton's relay: none; the atoms to which its halves are drawn: a cation and OH)", "what_changes": "the surface and its site", "here": "hydroxylated monoclinic HfO₂(001), with 7.6 bridging OH per nm²; Hf and OH"}], "method": {"slab": "The slab was cut from the bulk crystal, with 4 trilayers, of which the lowest is held. Water was split on it, at places that were sought with the learned potential PET-MAD and ranked in r²SCAN+rVV10. Its back has the same ending, which is held too. For this record DFT relaxed all but the 36 held atoms of the slab's 120 (Hf₃₂H₁₆O₇₂), in a periodic cell of 10.18 by 10.37 Å at 90° (1.06 nm²) that is 27.5 Å high.", "dft": "Plane-wave PAW DFT, with a cutoff of 540 eV (around which the plane waves fade out), the Γ point alone, Gaussian smearing of 0.01 eV and a dipole correction. Each gas is one molecule in a box, at the same cutoff. Structures were converged on r²SCAN+rVV10's own forces, to 0.03 eV/Å unless a doubt says otherwise, by our optimiser, in which a learned potential only chooses the next point. Each energy is then a single point with a search for lower electronic states, magnetic ones included. The values in HSE06-D3(BJ), rev-vdW-DF2, RPBE and ωB97M-V are such single points on r²SCAN+rVV10's structures, and not those methods' own minima or saddles. RPBE has no dispersion term, so can put a state that dispersion binds, as it does a large adsorbed molecule, far too high.", "search": "Paths were searched with the potential PET-MAD (PET-MAD-S 1.6, learned from r²SCAN without spin), with D3(BJ) added. From 7 choices of reacting atoms it relaxed 156 poses with the bonds half made, tried to climb from 8 of them to saddles, and drove the bonds from 42 other starts, and found 2 paths, repeats included. The choices were of these sorts: over two bonded atoms; over two atoms that aren't bonded. 3 of the lowest paths were then tried in DFT. The record gives one that runs downhill from the gas if there is one, and otherwise the lowest, preferring those without side reactions. Each saddle has a negative curvature in DFT, and was followed down on both sides. A lower path, or another reaction altogether, may exist. Any barrier between the gas and the path's start wasn't searched for in DFT. Beside those counts, a second search from 26 new starts, with another learned potential, offered DFT two further paths. The path that is given came from it. The lowest product was also sought by a second search, from new starts.", "zero_point_terms": "They are harmonic, from the vibrations of 12 atoms at and around the reacting bonds, with all the others held.", "warnings": "The optimiser's points go through the program's interface for dynamics, which can warn of a trajectory's energy whenever the search jumps to an unrelated structure. A real change of electronic state at a given structure shows against its single point, and is then listed as a doubt."}, "known_errors": ["This sort of step hasn't been checked against measurements. Where 17 saddles from the same search were set against experiments, mostly for small molecules on silicon and metals, r²SCAN+rVV10's energy from the gas was off by 0.38 eV on average (70% of their mean size), and too low in 16.", "In a random 44 steps with a whole barrier, a harder search from another seed moved that by a mean 0.04 eV (3%), and lowered no highest saddle by over 0.05 eV, but in two it found only a barrier 0.3 or 0.5 eV (5 or 48%) higher. Of eight with a partial or stray path, it lowered one by 1.05 eV (75% of those barriers' mean). Of 11 with no barrier, it gave a saddle in one. ", "Energies are electronic ones, extrapolated to no smearing, with no zero-point, thermal or entropy terms and no spin–orbit coupling. They hold for this slab and coverage, and the slab's size wasn't varied for this case."], "doubts": ["Some of these results are doubtful; see the notes after them."], "reacting_bonds": {"mechanism_searched": "The molecule's I goes to Hf. Its H goes to OH, which leaves as H₂O.", "site_and_mechanism": "over two bonded atoms", "bonds_to_form": ["Hf97–I121", "O113–H122"], "bonds_to_break": ["I121–H122"], "bonds_free_to_break_or_stay": ["O113–Hf93", "O113–Hf97"]}, "outcome": "One saddle was found on the path. The step's largest rise is from the path's end to the products apart.", "values": [{"quantity": "barrier", "definition": "The energy of the saddle less that of the path's start.", "eV": {"r²SCAN+rVV10": 0.12, "HSE06-D3(BJ)": 0.14, "rev-vdW-DF2": 0.11, "RPBE": 0.05, "ωB97M-V": 0.26}, "agreement": "The slab's 4 methods with dispersion span 0.15 eV, or 125% of r²SCAN+rVV10's value.", "zero_point_term_to_add_eV": {"r²SCAN+rVV10": -0.01}}, {"quantity": "saddle's energy from the gas", "definition": "The energy of the saddle less that of the reactants apart. It's negative where the saddle lies below the gas's level.", "eV": {"r²SCAN+rVV10": -0.36, "HSE06-D3(BJ)": -0.42, "rev-vdW-DF2": -0.27, "RPBE": 0.21, "ωB97M-V": -0.24}, "agreement": "The slab's 4 methods with dispersion agree on the sign, and span 0.18 eV, or 50% of r²SCAN+rVV10's value. RPBE, without dispersion, has the opposite sign to r²SCAN+rVV10.", "zero_point_term_to_add_eV": {"r²SCAN+rVV10": 0.03}}, {"quantity": "reverse barrier", "definition": "The energy of the saddle less that of the path's end.", "eV": {"r²SCAN+rVV10": 0.62, "HSE06-D3(BJ)": 0.74, "rev-vdW-DF2": 0.53, "ωB97M-V": 0.75}, "zero_point_term_to_add_eV": {"r²SCAN+rVV10": -0.13}}, {"quantity": "largest rise", "definition": "Each method's own largest rise from one state to a later one, between the reactants and the products, among the states that it calculated. In r²SCAN+rVV10 it's from the path's end to the products apart.", "eV": {"r²SCAN+rVV10": 1.27, "HSE06-D3(BJ)": 1.14, "rev-vdW-DF2": 1.04, "RPBE": 0.31, "ωB97M-V": 1.27}, "agreement": "The slab's 4 methods with dispersion span 0.23 eV, or 18% of r²SCAN+rVV10's value.", "zero_point_term_to_add_eV": {"r²SCAN+rVV10": -0.1}}, {"quantity": "adsorption energy", "definition": "The energy of the path's start less that of the reactants apart. It's negative where the gas binds, before it reacts. Only places near the reacting sites were searched.", "eV": {"HSE06-D3(BJ)": -0.56, "rev-vdW-DF2": -0.38, "RPBE": 0.15, "ωB97M-V": -0.5}, "zero_point_term_to_add_eV": {"r²SCAN+rVV10": 0.04}}, {"quantity": "reaction energy", "definition": "The energy of the products apart less that of the reactants apart. It's negative where the step releases energy. The surface after was relaxed from this path's end, and may not be in its lowest form.", "eV": {"r²SCAN+rVV10": 0.29, "HSE06-D3(BJ)": -0.03, "rev-vdW-DF2": 0.24, "RPBE": 0.03, "ωB97M-V": 0.28}, "agreement": "The slab's 4 methods with dispersion lie on both sides of zero, and span 0.32 eV, or 110% of r²SCAN+rVV10's value.", "zero_point_term_to_add_eV": {"r²SCAN+rVV10": 0.06}}, {"quantity": "reaction energy before anything leaves", "definition": "The energy of the path's end less that of the reactants apart.", "eV": {"r²SCAN+rVV10": -0.98, "HSE06-D3(BJ)": -1.16, "rev-vdW-DF2": -0.8, "RPBE": -0.28, "ωB97M-V": -0.98}, "agreement": "The slab's 4 methods with dispersion agree on the sign, and span 0.36 eV, or 37% of r²SCAN+rVV10's value. RPBE, without dispersion, has the same sign as r²SCAN+rVV10.", "zero_point_term_to_add_eV": {"r²SCAN+rVV10": 0.16}}, {"quantity": "desorption energy of what leaves", "definition": "The energy of the products apart less that of the path's end. It includes the surface's relaxation afterwards, and no barrier to it was searched for.", "eV": {"r²SCAN+rVV10": 1.27, "HSE06-D3(BJ)": 1.14, "rev-vdW-DF2": 1.04, "RPBE": 0.31, "ωB97M-V": 1.27}, "agreement": "The slab's 4 methods with dispersion agree on the sign, and span 0.23 eV, or 18% of r²SCAN+rVV10's value. RPBE, without dispersion, has the same sign as r²SCAN+rVV10.", "zero_point_term_to_add_eV": {"r²SCAN+rVV10": -0.1}}], "rate_constants": {"about": "log₁₀ of rates in s⁻¹ over one saddle at one site, by harmonic transition-state theory. Each takes its method's energies, and r²SCAN+rVV10's quantum vibrations of the atoms that the zero-point terms cover, with those under 50 cm⁻¹ raised to that. The spread is that of the methods with dispersion. It isn't the whole error, since tunnelling, other paths, anharmonic motion and the other atoms' entropy are left out. None is given where a barrier is too low for the theory, or from a molecule that the method binds by under 3kT. They haven't been checked against measurements, and aren't rates of growth or etching.", "tables": [{"of": "From the gas over the saddle. It's for a free site and an ideal gas at 1 Torr, and holds while adsorbed molecules mostly desorb again. None is given where they would mostly fill the site. The products lie above this saddle, so the whole step can be far slower.", "rates": [{"celsius": 250, "log10_per_second": {"r²SCAN+rVV10": null, "HSE06-D3(BJ)": null, "rev-vdW-DF2": 4.6, "RPBE": 0.0, "ωB97M-V": 4.3}}, {"celsius": 600, "log10_per_second": {"r²SCAN+rVV10": 4.3, "HSE06-D3(BJ)": null, "rev-vdW-DF2": 3.8, "RPBE": 1.0, "ωB97M-V": 3.6}}]}, {"of": "From the path's start over the saddle. The molecule can desorb instead, so this doesn't rank gases by how readily they react. The products lie above this saddle, so the whole step can be far slower.", "rates": [{"celsius": 25, "log10_per_second": {"r²SCAN+rVV10": 10.3, "HSE06-D3(BJ)": 10.0, "rev-vdW-DF2": 10.5, "RPBE": null, "ωB97M-V": 7.8}, "spread_in_decades": 2.7}, {"celsius": 250, "log10_per_second": {"r²SCAN+rVV10": 11.0, "HSE06-D3(BJ)": 10.8, "rev-vdW-DF2": 11.1, "RPBE": null, "ωB97M-V": 9.6}, "spread_in_decades": 1.5}, {"celsius": 600, "log10_per_second": {"r²SCAN+rVV10": 11.3, "HSE06-D3(BJ)": 11.2, "rev-vdW-DF2": 11.4, "RPBE": null, "ωB97M-V": 10.5}, "spread_in_decades": 0.9}]}, {"of": "Backwards from the path's end over the saddle. The molecule can desorb instead, so this doesn't rank gases by how readily they react.", "rates": [{"celsius": 25, "log10_per_second": {"r²SCAN+rVV10": 4.0, "HSE06-D3(BJ)": 1.9, "rev-vdW-DF2": 5.5, "RPBE": 6.3, "ωB97M-V": 1.8}, "spread_in_decades": 3.7}, {"celsius": 250, "log10_per_second": {"r²SCAN+rVV10": 7.5, "HSE06-D3(BJ)": 6.3, "rev-vdW-DF2": 8.4, "RPBE": 8.8, "ωB97M-V": 6.3}, "spread_in_decades": 2.1}, {"celsius": 600, "log10_per_second": {"r²SCAN+rVV10": 9.5, "HSE06-D3(BJ)": 8.7, "rev-vdW-DF2": 10.0, "RPBE": null, "ωB97M-V": 8.7}, "spread_in_decades": 1.3}]}]}, "notes": ["A separate search over sites and conformers found no product of this equation alone that lies more than 0.05 eV below this path's."], "states": {"about": "All of these are r²SCAN+rVV10's, unless a key names another method. An atom's number is its place in the cell, and a bonded neighbour is any atom within about 1.3 times the sum of the covalent radii, which at a saddle can be a mere contact. Energies count from the surface before the step, with any arriving gas far away. An imaginary wavenumber is from DFT's curvature along a direction that the optimiser's model gave, so its size is a lower limit. Stiff vibrations are the harmonic ones above 1300 cm⁻¹, of the atoms around the reacting bonds alone. A slab's gap and edges are those of the whole thin slab at its k-points, surface states and underside included, so they aren't the material's own. Where a molecule has no bound empty level, its LUMO is a state of its box. The dipole is the whole cell's, and is positive where its positive end is on top.", "in_order": [{"state": "the surface before the step", "is": "a minimum", "lengths_Å": {"O113–Hf93": 2.2, "O113–Hf97": 2.13}, "stiff_vibrations_per_cm": [3488, 3847], "bonded_neighbours_Å": {"Hf93": "O105 2.01, O90 2.05, O103 2.18, O113 2.20, O85 2.20, O78 2.21, O82 2.27", "Hf97": "O108 1.96, O91 2.05, O85 2.07, O113 2.13, O102 2.15, O84 2.20", "O113": "H118 0.96, Hf97 2.13, Hf93 2.20"}, "bader_charges_e": {"Hf93": 2.72, "Hf97": 2.69, "O113": -1.29}, "gap_eV": {"r²SCAN+rVV10": 4.83, "HSE06-D3(BJ)": 5.98}, "band_edges_from_the_vacuum_eV": {"r²SCAN+rVV10": {"highest_filled": -7.09, "lowest_empty": -2.26}, "HSE06-D3(BJ)": {"highest_filled": -7.83, "lowest_empty": -1.85}}, "dipole_e_Å": -0.01}, {"state": "the arriving gas", "is": "a molecule of HI", "lengths_Å": {"I121–H122": 1.61}, "stiff_vibrations_per_cm": [2322], "bonded_neighbours_Å": {"I121": "H122 1.61", "H122": "I121 1.61"}, "bader_charges_e": {"I121": 0.06, "H122": -0.06}, "homo_lumo_gap_eV": {"r²SCAN+rVV10": 5.62, "HSE06-D3(BJ)": 6.19}}, {"state": "the path's start", "is": "a minimum", "lengths_Å": {"Hf97–I121": 3.59, "O113–H122": 3.76, "I121–H122": 1.62, "O113–Hf93": 2.2, "O113–Hf97": 2.13}, "stiff_vibrations_per_cm": [2274, 3573, 3844], "bonded_neighbours_Å": {"Hf93": "O105 2.02, O90 2.05, O103 2.18, O113 2.20, O85 2.21, O78 2.21, O82 2.27", "Hf97": "O108 1.97, O91 2.06, O85 2.07, O113 2.13, O102 2.16, O84 2.21", "O113": "H118 0.96, Hf97 2.13, Hf93 2.20", "I121": "H122 1.62", "H122": "I121 1.62"}, "bader_charges_e": {"Hf93": 2.72, "Hf97": 2.69, "O113": -1.29, "I121": 0.1, "H122": -0.05, "sum over the atoms from the gas": 0.05}, "gap_eV": {"r²SCAN+rVV10": 4.82, "HSE06-D3(BJ)": 5.92}, "dipole_e_Å": 0.14}, {"state": "the saddle", "is": "a saddle", "energy_eV": -0.36, "lengths_Å": {"Hf97–I121": 3.48, "O113–H122": 1.59, "I121–H122": 1.72, "O113–Hf93": 2.32, "O113–Hf97": 2.2}, "angles_deg": {"H122–I121–Hf97": 47, "O113–Hf97–I121": 65, "I121–H122–O113": 157, "Hf93–O113–H122": 163, "Hf97–O113–H122": 86}, "imaginary_wavenumber_per_cm": 163, "stiff_vibrations_per_cm": [1371, 3613, 3755], "bonded_neighbours_Å": {"Hf93": "O105 2.01, O90 2.03, O103 2.16, O85 2.19, O78 2.21, O82 2.29, O113 2.32", "Hf97": "O108 1.97, O91 2.03, O85 2.06, O102 2.16, O113 2.20, O84 2.20, I121 3.48", "O113": "H118 0.97, Hf97 2.20, Hf93 2.32", "I121": "H122 1.72, Hf97 3.48", "H122": "I121 1.72"}, "bader_charges_e": {"Hf93": 2.72, "Hf97": 2.68, "O113": -1.25, "I121": -0.22, "H122": 0.18}, "gap_eV": {"r²SCAN+rVV10": 4.33, "HSE06-D3(BJ)": 5.22}, "dipole_e_Å": -0.15}, {"state": "the path's end", "is": "a minimum", "energy_eV": -0.98, "lengths_Å": {"Hf97–I121": 3.06, "O113–H122": 0.97, "I121–H122": 2.92, "O113–Hf93": 2.63, "O113–Hf97": 2.33}, "stiff_vibrations_per_cm": [1568, 3204, 3611, 3696], "bonded_neighbours_Å": {"Hf93": "O90 1.99, O105 2.03, O103 2.13, O85 2.15, O78 2.15, O82 2.25, O113 2.63", "Hf97": "O108 1.98, O91 2.00, O85 2.11, O102 2.16, O84 2.29, O113 2.33, I121 3.06", "O113": "H122 0.97, H118 0.99, Hf97 2.33, Hf93 2.63", "I121": "Hf97 3.06", "H122": "O113 0.97"}, "bader_charges_e": {"Hf93": 2.71, "Hf97": 2.65, "O113": -1.29, "I121": -0.67, "H122": 0.63}, "gap_eV": {"r²SCAN+rVV10": 3.32, "HSE06-D3(BJ)": 4.13}, "dipole_e_Å": -0.26}, {"state": "the surface after the step", "is": "a minimum", "lengths_Å": {"Hf97–I121": 2.97}, "stiff_vibrations_per_cm": [3589], "bonded_neighbours_Å": {"Hf93": "O105 1.98, O90 1.99, O103 2.12, O85 2.14, O78 2.17, O82 2.22", "Hf97": "O91 1.96, O108 1.97, O85 2.11, O102 2.14, O84 2.30, I121 2.97", "I121": "Hf97 2.97"}, "bader_charges_e": {"Hf93": 2.7, "Hf97": 2.6, "I121": -0.64}, "gap_eV": {"r²SCAN+rVV10": 3.22, "HSE06-D3(BJ)": 4.03}, "band_edges_from_the_vacuum_eV": {"r²SCAN+rVV10": {"highest_filled": -6.22, "lowest_empty": -3.0}, "HSE06-D3(BJ)": {"highest_filled": -6.64, "lowest_empty": -2.6}}, "dipole_e_Å": -0.44}, {"state": "the leaving gas", "is": "a molecule of H₂O", "lengths_Å": {"O113–H122": 0.96}, "stiff_vibrations_per_cm": [1642, 3810, 3913], "bonded_neighbours_Å": {"O113": "H122 0.96, H118 0.96", "H122": "O113 0.96"}, "bader_charges_e": {"O113": -1.14, "H122": 0.57}, "homo_lumo_gap_eV": {"r²SCAN+rVV10": 7.22, "HSE06-D3(BJ)": 7.97}}]}, "structures": {"about": "Positions in Å of the reacting groups and the atoms that hold them, with the vacuum along +z. The minima and saddles are r²SCAN+rVV10's. The slab is periodic in its plane, so two bonded atoms may be printed a cell apart.", "the path's start": "O78 5.96 8.69 13.63; O82 7.80 6.47 14.17; O84 7.80 11.66 14.18; O85 8.27 9.14 14.46; O90 5.01 6.94 15.27; O91 10.08 12.13 15.27; Hf93 6.77 7.95 15.55; Hf97 8.83 10.60 15.82; O102 10.67 9.55 16.26; O103 5.56 9.59 16.33; O105 7.49 6.48 16.72; O108 7.41 11.64 16.71; O113 8.01 9.04 17.02; H118 8.55 8.38 17.46; I121 10.20 11.77 18.93; H122 8.71 11.70 19.58", "the saddle": "O78 5.96 8.69 13.63; O82 7.79 6.46 14.18; O84 7.82 11.65 14.16; O85 8.27 9.13 14.51; O90 5.01 6.94 15.27; O91 10.08 12.14 15.27; Hf93 6.75 7.96 15.57; Hf97 8.85 10.62 15.81; O102 10.66 9.53 16.28; O103 5.56 9.59 16.35; O105 7.55 6.53 16.74; O108 7.37 11.60 16.66; O113 8.04 9.07 17.14; H118 8.60 8.32 17.38; I121 9.50 11.12 19.19; H122 8.50 10.01 18.34", "the path's end": "O78 5.98 8.67 13.60; O82 7.77 6.46 14.20; O84 7.84 11.67 14.17; O85 8.26 9.15 14.65; O90 5.01 6.91 15.24; O91 10.11 12.12 15.21; Hf93 6.69 7.95 15.50; Hf97 8.92 10.69 15.94; O102 10.67 9.46 16.29; O103 5.60 9.58 16.32; O105 7.66 6.70 16.77; O108 7.28 11.55 16.64; O113 8.09 9.08 17.41; H118 8.27 8.11 17.51; I121 9.83 11.70 18.68; H122 7.95 9.51 18.26"}, "notes_on_the_results": {"doubts": ["One of the potential's lowest adsorbed complexes reacted as DFT relaxed it, by this step or another, so there may be a way with no barrier."]}, "run_times": ["search for the step's paths with the learned potential PET-MAD and D3(BJ) (122 atoms): 3,888 s on 16 vCPUs (AMD EPYC).", "starts for a second search with the learned potential PET-MAD and D3(BJ) (122 atoms): 364 s on 8 vCPUs (AMD EPYC).", "searches for saddles and their ends with a learned potential, and not DFT (122 atoms): 64 s on one shared H100.", "single points on a second search's paths with the learned potential PET-MAD and D3(BJ) (122 atoms): 236 s on 4 vCPUs (AMD EPYC).", "r²SCAN+rVV10 relaxation, with the learned potential PET-MAD choosing the steps, 10 runs (119 to 122 atoms): 77 to 347 s each on 16 vCPUs (AMD EPYC, Intel Xeon, Intel Xeon 6975P-C).", "r²SCAN+rVV10 single point, with a search for lower electronic states, 13 runs (119 to 122 atoms): 90 to 264 s each on 16 vCPUs (AMD EPYC, Intel Xeon, Intel Xeon 6975P-C).", "r²SCAN+rVV10 relaxation of a molecule in the DFT code, with the learned potential PET-MAD choosing the steps, 2 runs (2 to 3 atoms): 12 to 14 s each on 8 vCPUs (AMD EPYC).", "r²SCAN+rVV10 single point of a molecule in the DFT code, with a search for lower electronic states, 2 runs (2 to 3 atoms): 13 to 15 s each on 8 vCPUs (AMD EPYC).", "r²SCAN+rVV10 search for saddles and their ends in the DFT code, with the learned potential PET-MAD choosing the steps (122 atoms): 881 s on 16 vCPUs (AMD EPYC).", "search for the lowest product with the learned potential PET-MAD and D3(BJ) (122 atoms): 297 s on 16 vCPUs (Intel Xeon).", "first guesses at the step's saddles with the learned potential PET-MAD and D3(BJ) (122 atoms): 235 s on 16 vCPUs (Intel Xeon).", "relaxations with a learned potential, and not DFT (119 atoms): 19 s on one shared H100.", "checks of the proposed structures with the learned potential PET-MAD and D3(BJ) (122 atoms): 39 s on 8 vCPUs (Intel Xeon).", "relaxations with the learned potential PET-MAD and D3(BJ) (119 atoms): 140 s on 8 vCPUs (AMD EPYC).", "rev-vdW-DF2 single point of a molecule in the DFT code, with a search for lower electronic states, 2 runs (2 to 3 atoms): 14 to 16 s each on 8 vCPUs (AMD EPYC).", "RPBE single point of a molecule in the DFT code, with a search for lower electronic states, 2 runs (2 to 3 atoms): 8 to 9 s each on 8 vCPUs (AMD EPYC).", "HSE06-D3(BJ) single point of a molecule in the DFT code, with a search for lower electronic states, 2 runs (2 to 3 atoms): 14 s each on 8 vCPUs (AMD EPYC).", "ωB97M-V single point of a molecule in the DFT code, with a search for lower electronic states, 2 runs (2 to 3 atoms): 39 to 48 s each on 8 vCPUs (AMD EPYC).", "rev-vdW-DF2 single point, with a search for lower electronic states (120 atoms): 56 s on 16 vCPUs (AMD EPYC).", "RPBE single point, with a search for lower electronic states (120 atoms): 50 s on 16 vCPUs (AMD EPYC).", "HSE06-D3(BJ) single point, with a search for lower electronic states (120 atoms): 16 s on one H200.", "ωB97M-V single point, with a search for lower electronic states (120 atoms): 46 s on one H200.", "rev-vdW-DF2 single points on 4 structures in the DFT code, with a search for lower electronic states (122 atoms): 270 s on 16 vCPUs (AMD EPYC).", "RPBE single points on 4 structures in the DFT code, with a search for lower electronic states (122 atoms): 201 s on 16 vCPUs (AMD EPYC).", "HSE06-D3(BJ) single points on 4 structures in the DFT code, with a search for lower electronic states (122 atoms): 71 s on one H200.", "ωB97M-V single points on 4 structures in the DFT code, with a search for lower electronic states (122 atoms): 160 s on one H200.", "r²SCAN+rVV10 force constants by finite differences in the DFT code, 5 runs (119 to 122 atoms): 432 to 986 s each on 16 vCPUs (AMD EPYC).", "r²SCAN+rVV10 force constants by finite differences in the DFT code, 2 runs (2 to 3 atoms): 31 to 43 s each on 8 vCPUs (AMD EPYC)."]}